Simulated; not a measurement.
{"material": "NiSi on AlGaSb₂(001)", "family": "semiconductors under one contact", "design": {"semiconductor": "AlGaSb2", "face": "(001)", "contact": "NiSi"}, "name": "NiSi on AlGaSb₂(001)", "semiconductor": "AlGaSb2", "semiconductor_face": "(001)", "contact": "NiSi", "contact_structure": "MnP type", "contact_space_group": "Pnma", "spin": "none, so any magnetic order is left out", "terminating_element": null, "segregated_element": null, "method": "Periodic cells of alternating semiconductor and contact, each with two interfaces and its own orientation of the contact, which takes the strain. The learned potential PET-MAD chose each cell's endings and arrangement. Our DFT code then relaxed all but the semiconductor's middle in r²SCAN (PAW, 480 eV). A barrier joins r²SCAN's Fermi level to the bulk's HSE06 band edges through the electrostatic potential in that middle, with spin–orbit coupling in the valence edge. It and the interface energy are means of the cell's two interfaces. The interface energy is against the bulk semiconductor and the strained contact, whose strain energy is the learned potential's, at the chemical potentials given, which are in the middle of any range that is left free, and against the pure element for any added atoms. That with no reservoir has each cell at the potentials that favour it least, of those that the two crystals allow with the difference between the two mixed elements held as given. A relaxation has settled once its forces are under 0.12 eV/Å and the next step promises under 0.03 eV, or once they are under 0.35 eV/Å and two steps have gained under 0.03 eV.", "check_against_measurements": {"summary": "The calculated electron barriers were compared with 84 published values, for cleanly laid metals and a few silicides on 16 semiconductors, and their difference between two semiconductors under one contact was 0.42 eV off (root mean square), or 0.38 eV without two partly finished cases. Diamond, SiC, GaN and ZnO were then set aside, as their barriers had been 0.6 to 1.2 eV off in separate checks of changing the contact, and on the other eleven it was 0.30 eV off, against 0.58 eV for predicting none, with barriers that were 0.16 eV too low on average, and nearly 0.4 eV on ZnS, ZnTe and CdTe. The difference between two contacts on one III–V crystal was worse than predicting none, and so was that between two nitrides or other such compounds on Si or Ge. On Ge, counting a later comparison, six of the seven contacts that were calculated under 0.35 eV measure 0.49 to 0.60. The ordered alloys, InAs, GaSb, AlSb, AlP, BP, BAs, BeTe, CdSe, the polar faces of CdS, compound contacts on any of these but Si and Ge, hole barriers, interface energies and the effect of changing the face are unchecked.", "properties": {"electron barrier": {"bar": "missed, with an error in a change of 0.42 eV, against a bar of 0.40 and 1.50 for predicting no change, once two partly finished cases are counted", "least_change_taken_as_resolved": "0.45 eV"}}, "failed": {"a barrier's change between two contacts on one III–V crystal": "an error in a change of 0.22 eV, against a bar of 0.40 and 0.17 for predicting no change", "a barrier's change between two nitrides or other such compounds on Si or Ge": "an error in a change of 0.36 eV, against a bar of 0.40 and 0.26 for predicting no change"}}, "notes": ["every interface is clean and at 0 K; the search lets the outer 3 to 4 Å of each crystal mix, which for a reactive metal can take up most or all of the contact, as that may be only 11 Å thick", "the search is short and can miss the lowest arrangement, and the barriers have no image lowering or band bending", "the k-mesh is shifted to leave out the zone's centre, so states at a band's very edge aren't sampled; a negative barrier means that the Fermi level lies in the band, and its size is rough", "VASP supplied the band edges' small steps from the k-mesh to the true extrema, and the spin–orbit shift", "the two mixed elements' chemical potentials differ as the energies of formation of AlSb and GaSb do, or as nearly as the contact allows", "AlGaSb₂ is an ordered crystal, which stands for the alloy with equal parts", "a parent compound's calculated gap is 0.2 to 0.4 eV too narrow, so this crystal's is probably narrower than the real alloy's"], "caution": "Some of these results are doubtful; see the notes after them.", "electron_barrier_eV": 0.5, "hole_barrier_eV": 0.35, "hse06_band_gap_eV": 0.85, "interface_energy_J_per_m2": 1.21, "interface_energy_with_no_reservoir_J_per_m2": 1.76, "values_are": "means over the cells", "cells_without_a_result": 0, "barrier_standard_error_eV": 0.07, "barrier_standard_error_is": "from the 0.14 eV by which such a contact's cells usually scatter", "chemical_potentials_against_the_elements_eV": {"Al": -0.3, "Ga": -0.23, "Sb": -0.23, "Ni": -0.48, "Si": -0.48}, "cells": [{"contact_face": "(001)", "contact_strains_percent": [1.3, -6.0], "area_angstrom2": 114.0, "formula": "Al32Ga30Ni71Sb54Si56", "electron_barrier_eV": 0.54, "hole_barrier_eV": 0.31, "interface_energy_J_per_m2": 1.18, "k_mesh": [4, 2, 1], "largest_force_eV_per_angstrom": 0.044, "relaxation_settled": true, "thickest_mixed_layer_angstrom": 0.9, "contact_atoms": 127, "contact_atoms_over_3.6_angstrom_from_the_semiconductors": 72, "structure_from_the_learned_potential": {"lattice_angstrom": [[4.358, 4.358, 0.0], [-13.075, 13.075, 0.0], [-2.38, 2.76, 41.311]], "species": ["Ni", "Ni", "Ni", "Ni", "Ni", "Ni", "Ni", "Si", "Si", "Si", "Si", "Si", "Si", "Si", "Si", "Si", "Si", "Si", "Si", "Si", "Si", "Ni", "Ni", "Ni", "Ni", "Ni", "Ni", "Ni", "Ni", "Ni", "Ni", "Ni", "Ni", "Ni", "Ni", "Ga", "Ga", "Ga", "Ga", "Ga", "Sb", "Al", "Sb", "Ga", "Sb", "Sb", "Sb", "Sb", "Al", "Al", "Al", "Al", "Al", "Al", "Sb", "Sb", "Sb", "Sb", "Sb", "Sb", "Ga", "Ga", "Ga", "Ga", "Ga", "Ga", "Sb", "Sb", "Sb", "Sb", "Sb", "Sb", "Al", "Al", "Al", "Al", "Al", "Al", "Sb", "Sb", "Sb", "Sb", "Sb", "Sb", "Ga", "Ga", "Ga", "Ga", "Ga", "Ga", "Sb", "Sb", "Sb", "Sb", "Sb", "Sb", "Al", "Al", "Al", "Al", "Al", "Al", "Sb", "Sb", "Sb", "Sb", "Sb", "Sb", "Ga", "Ga", "Ga", "Ga", "Ga", "Ga", "Sb", "Sb", "Sb", "Sb", "Sb", "Sb", "Al", "Al", "Al", "Al", "Al", "Al", "Sb", "Sb", "Sb", "Sb", "Sb", "Sb", "Ga", "Ga", "Ga", "Ga", "Ga", "Ga", "Sb", "Sb", "Sb", "Sb", "Sb", "Sb", "Ni", "Al", "Al", "Al", "Al", "Al", "Al", "Al", "Ni", "Ni", "Ni", "Ni", "Ni", "Ni", "Ni", "Ni", "Ni", "Ni", "Ni", "Ni", "Ni", "Ni", "Si", "Si", "Si", "Si", "Si", "Si", "Si", "Si", "Si", "Si", "Si", "Si", "Si", "Si", "Ni", "Ni", "Ni", "Ni", "Ni", "Ni", "Ni", "Ni", "Ni", "Ni", "Ni", "Ni", "Ni", "Ni", "Si", "Si", "Si", "Si", "Si", "Si", "Si", "Si", "Si", "Si", "Si", "Si", "Si", "Si", "Ni", "Ni", "Ni", "Ni", "Ni", "Ni", "Ni", "Ni", "Ni", "Ni", "Ni", "Ni", "Ni", "Ni", "Si", "Si", "Si", "Si", "Si", "Si", "Si", "Si", "Si", "Si", "Si", "Si", "Si", "Si", "Ni", "Ni", "Ni", "Ni", "Ni", "Ni", "Ni"], "cartesian_positions_angstrom": [[-2.863, 6.663, -17.461], [0.057, 6.071, -17.402], [-4.865, 12.254, -17.319], [-11.05, 13.522, -17.297], [-6.064, 7.363, -17.362], [-1.047, 1.153, -17.289], [-8.031, 12.912, -17.229], [-4.887, 5.52, -16.768], [1.302, 4.273, -16.664], [-8.619, 16.718, -16.523], [-6.812, 11.022, -16.568], [-3.618, 10.42, -16.611], [-1.835, 4.768, -16.601], [-9.981, 11.644, -16.486], [-2.425, 8.27, -15.959], [-10.631, 15.199, -15.866], [0.402, 7.75, -15.919], [-8.833, 9.482, -15.792], [-5.577, 8.896, -15.678], [-7.706, 14.473, -15.57], [-0.712, 2.678, -15.561], [-4.283, 7.095, -15.311], [-1.369, 6.43, -15.191], [1.5, 5.927, -15.17], [-7.599, 7.698, -15.163], [-6.358, 12.638, -15.072], [0.636, 0.913, -15.031], [-9.732, 13.331, -14.98], [1.264, 3.405, -14.526], [-7.117, 10.086, -14.479], [-0.828, 9.079, -14.539], [-10.1, 10.665, -14.407], [-9.071, 15.902, -14.408], [-2.305, 3.978, -14.484], [-3.525, 9.494, -14.49], [-5.047, 11.058, -13.786], [-8.273, 12.026, -13.639], [-5.953, 6.881, -13.633], [-3.172, 6.052, -13.488], [-0.255, 4.861, -13.526], [2.971, 4.95, -13.373], [0.147, 7.32, -13.276], [-11.426, 12.3, -13.018], [-10.784, 14.916, -12.979], [-6.221, 13.207, -12.336], [-2.252, 8.736, -12.355], [-7.327, 8.901, -12.253], [-2.076, 3.828, -11.8], [-6.478, 6.626, -10.829], [-2.243, 6.381, -10.836], [-6.425, 10.973, -10.764], [2.115, 2.905, -10.684], [-10.941, 10.978, -10.671], [2.248, 5.599, -10.635], [-0.004, 6.462, -9.311], [-8.673, 11.006, -9.256], [-4.356, 6.577, -9.231], [-4.279, 10.916, -9.221], [-8.784, 15.277, -9.22], [0.02, 2.096, -9.205], [-4.358, 13.134, -7.718], [-8.728, 13.124, -7.664], [0.001, 8.671, -7.745], [-4.348, 8.737, -7.673], [0.035, -0.024, -7.652], [-0.051, 4.326, -7.715], [-6.537, 13.075, -6.152], [-10.896, 13.075, -6.152], [-2.179, 8.716, -6.152], [-6.537, 8.716, -6.152], [2.179, 4.358, -6.152], [-2.179, 4.358, -6.152], [-6.537, 10.896, -4.608], [-6.537, 15.254, -4.608], [-2.179, 6.537, -4.608], [-2.179, 10.896, -4.608], [2.179, 2.179, -4.608], [2.179, 6.537, -4.608], [-4.358, 10.896, -3.064], [-8.716, 10.896, -3.064], [0.0, 6.537, -3.064], [-4.358, 6.537, -3.064], [-8.716, 15.254, -3.064], [0.0, 2.179, -3.064], [-4.358, 13.075, -1.532], [-8.716, 13.075, -1.532], [0.0, 8.716, -1.532], [-4.358, 8.716, -1.532], [0.0, 0.0, -1.532], [0.0, 4.358, -1.532], [-6.537, 13.075, 0.0], [-10.896, 13.075, 0.0], [-2.179, 8.716, 0.0], [-6.537, 8.716, 0.0], [2.179, 4.358, 0.0], [-2.179, 4.358, 0.0], [-6.537, 10.896, 1.544], [-6.537, 15.254, 1.544], [-2.179, 6.537, 1.544], [-2.179, 10.896, 1.544], [2.179, 2.179, 1.544], [2.179, 6.537, 1.544], [-4.358, 10.896, 3.088], [-8.716, 10.896, 3.088], [0.0, 6.537, 3.088], [-4.358, 6.537, 3.088], [-8.716, 15.254, 3.088], [0.0, 2.179, 3.088], [-4.358, 13.075, 4.62], [-8.716, 13.075, 4.62], [0.0, 8.716, 4.62], [-4.358, 8.716, 4.62], [0.0, 0.0, 4.62], [0.0, 4.358, 4.62], [-6.537, 13.075, 6.152], [-10.896, 13.075, 6.152], [-2.179, 8.716, 6.152], [-6.537, 8.716, 6.152], [2.179, 4.358, 6.152], [-2.179, 4.358, 6.152], [-6.59, 10.919, 7.701], [-6.555, 15.272, 7.733], [-2.198, 6.499, 7.677], [-2.187, 10.904, 7.643], [2.143, 2.133, 7.689], [2.228, 6.575, 7.718], [-0.008, 6.458, 9.186], [-4.405, 6.587, 9.201], [-4.349, 10.92, 9.181], [-8.778, 15.208, 9.245], [-8.727, 11.068, 9.332], [0.038, 2.151, 9.337], [1.031, 4.354, 10.563], [-8.407, 8.776, 10.59], [-0.324, 8.698, 10.602], [3.565, 4.312, 10.676], [-4.324, 8.778, 10.746], [-8.66, 13.21, 11.076], [-2.359, 3.952, 11.821], [-6.415, 8.713, 12.318], [-2.266, 8.274, 12.45], [-5.785, 13.165, 12.627], [-12.091, 12.126, 12.664], [0.25, 4.448, 13.204], [-8.086, 13.747, 13.225], [-10.43, 14.124, 13.502], [0.458, 7.059, 13.511], [-6.154, 6.425, 13.718], [-8.362, 11.45, 13.732], [-3.01, 5.769, 13.825], [3.196, 4.42, 14.025], [-4.885, 11.104, 14.196], [-1.849, 3.647, 14.571], [-10.313, 10.434, 14.592], [-6.873, 9.782, 14.608], [1.415, 2.865, 14.675], [-3.518, 9.238, 14.693], [-0.806, 8.722, 14.721], [-8.833, 15.498, 14.752], [-12.13, 13.455, 15.221], [-6.626, 12.355, 15.221], [-1.021, 6.112, 15.299], [1.688, 5.577, 15.308], [-9.349, 12.948, 15.385], [-4.446, 6.748, 15.409], [-7.341, 7.42, 15.512], [-0.534, 2.146, 15.776], [-8.822, 9.13, 15.763], [-5.425, 8.661, 15.922], [-2.431, 7.796, 15.991], [0.707, 7.493, 16.001], [-7.576, 14.213, 16.077], [-10.47, 14.799, 16.133], [-6.769, 10.689, 16.717], [-1.558, 4.468, 16.715], [-9.874, 11.273, 16.723], [1.392, 3.852, 16.767], [-8.527, 16.406, 16.874], [-3.491, 10.102, 16.85], [-4.799, 5.13, 16.889], [-4.806, 11.969, 17.466], [3.29, 5.125, 17.54], [0.341, 5.748, 17.529], [-7.938, 12.533, 17.568], [-10.898, 13.161, 17.602], [-2.79, 6.306, 17.58], [-5.899, 7.011, 17.56], [-7.232, 15.062, 18.239], [-8.555, 10.069, 18.126], [-10.379, 15.704, 18.256], [-3.356, 3.883, 18.184], [-0.357, 3.204, 18.169], [-2.211, 8.814, 18.228], [-5.344, 9.488, 18.131], [-6.109, 13.177, 18.875], [-7.33, 8.24, 18.791], [-9.17, 13.839, 18.953], [2.057, 6.37, 18.947], [0.762, 1.341, 18.897], [-0.989, 6.984, 18.888], [-4.151, 7.595, 18.875], [-11.198, 12.323, 19.773], [-8.121, 11.662, 19.724], [3.113, 4.232, 19.767], [-3.01, 5.475, 19.764], [0.068, 4.836, 19.691], [-1.805, 10.475, 19.697], [-4.968, 11.08, 19.674], [-10.073, 10.45, 20.428], [-6.92, 9.831, 20.364], [-8.802, 15.439, 20.484], [-1.848, 3.62, 20.457], [1.16, 2.96, 20.453], [-0.64, 8.595, 20.427], [-3.746, 9.222, 20.358], [-6.295, 12.317, 21.064], [-3.177, 11.733, 21.007], [-9.41, 12.942, 21.132], [1.796, 5.483, 21.126], [-12.541, 13.546, 21.135], [-1.198, 6.1, 21.104], [-4.394, 6.706, 21.074], [-7.464, 14.167, 21.819], [-8.691, 9.244, 21.744], [-10.594, 14.792, 21.845], [0.712, 7.394, 21.814], [-0.6, 2.33, 21.855], [-2.45, 7.93, 21.748], [-5.55, 8.586, 21.681], [-9.823, 11.343, 22.654], [-6.667, 10.689, 22.588], [-8.61, 16.294, 22.699], [-1.642, 4.519, 22.663], [1.413, 3.847, 22.653], [-4.805, 5.089, 22.637], [-3.539, 10.113, 22.504], [-11.027, 13.186, 23.373], [-7.81, 12.554, 23.365], [3.313, 5.082, 23.399], [-2.877, 6.349, 23.325], [0.322, 5.762, 23.32], [-5.943, 6.971, 23.224], [-4.741, 11.965, 23.215]]}, "structure_relaxed_in_r2scan": {"lattice_angstrom": [[4.358, 4.358, 0.0], [-13.075, 13.075, 0.0], [-2.352, 2.756, 41.288]], "species": ["Ni", "Ni", "Ni", "Ni", "Ni", "Ni", "Ni", "Si", "Si", "Si", "Si", "Si", "Si", "Si", "Si", "Si", "Si", "Si", "Si", "Si", "Si", "Ni", "Ni", "Ni", "Ni", "Ni", "Ni", "Ni", "Ni", "Ni", "Ni", "Ni", "Ni", "Ni", "Ni", "Ga", "Ga", "Ga", "Ga", "Ga", "Sb", "Al", "Sb", "Ga", "Sb", "Sb", "Sb", "Sb", "Al", "Al", "Al", "Al", "Al", "Al", "Sb", "Sb", "Sb", "Sb", "Sb", "Sb", "Ga", "Ga", "Ga", "Ga", "Ga", "Ga", "Sb", "Sb", "Sb", "Sb", "Sb", "Sb", "Al", "Al", "Al", "Al", "Al", "Al", "Sb", "Sb", "Sb", "Sb", "Sb", "Sb", "Ga", "Ga", "Ga", "Ga", "Ga", "Ga", "Sb", "Sb", "Sb", "Sb", "Sb", "Sb", "Al", "Al", "Al", "Al", "Al", "Al", "Sb", "Sb", "Sb", "Sb", "Sb", "Sb", "Ga", "Ga", "Ga", "Ga", "Ga", "Ga", "Sb", "Sb", "Sb", "Sb", "Sb", "Sb", "Al", "Al", "Al", "Al", "Al", "Al", "Sb", "Sb", "Sb", "Sb", "Sb", "Sb", "Ga", "Ga", "Ga", "Ga", "Ga", "Ga", "Sb", "Sb", "Sb", "Sb", "Sb", "Sb", "Ni", "Al", "Al", "Al", "Al", "Al", "Al", "Al", "Ni", "Ni", "Ni", "Ni", "Ni", "Ni", "Ni", "Ni", "Ni", "Ni", "Ni", "Ni", "Ni", "Ni", "Si", "Si", "Si", "Si", "Si", "Si", "Si", "Si", "Si", "Si", "Si", "Si", "Si", "Si", "Ni", "Ni", "Ni", "Ni", "Ni", "Ni", "Ni", "Ni", "Ni", "Ni", "Ni", "Ni", "Ni", "Ni", "Si", "Si", "Si", "Si", "Si", "Si", "Si", "Si", "Si", "Si", "Si", "Si", "Si", "Si", "Ni", "Ni", "Ni", "Ni", "Ni", "Ni", "Ni", "Ni", "Ni", "Ni", "Ni", "Ni", "Ni", "Ni", "Si", "Si", "Si", "Si", "Si", "Si", "Si", "Si", "Si", "Si", "Si", "Si", "Si", "Si", "Ni", "Ni", "Ni", "Ni", "Ni", "Ni", "Ni"], "cartesian_positions_angstrom": [[-2.926, 6.657, -17.463], [0.08, 6.078, -17.416], [-4.902, 12.24, -17.366], [-11.03, 13.507, -17.316], [-6.105, 7.354, -17.4], [-1.017, 1.168, -17.307], [-8.11, 12.894, -17.253], [-4.937, 5.512, -16.759], [1.344, 4.278, -16.685], [-8.607, 16.735, -16.506], [-6.869, 11.013, -16.61], [-3.659, 10.409, -16.649], [-1.827, 4.77, -16.618], [-10.04, 11.591, -16.492], [-2.462, 8.245, -15.957], [-10.596, 15.209, -15.879], [0.412, 7.747, -15.9], [-8.878, 9.44, -15.802], [-5.631, 8.899, -15.711], [-7.746, 14.434, -15.565], [-0.671, 2.66, -15.567], [-4.349, 7.109, -15.325], [-1.353, 6.413, -15.203], [1.498, 5.925, -15.18], [-7.615, 7.658, -15.201], [-6.419, 12.594, -15.101], [0.696, 0.912, -15.02], [-9.775, 13.301, -15.017], [1.287, 3.418, -14.563], [-7.161, 10.079, -14.525], [-0.882, 9.071, -14.551], [-10.151, 10.618, -14.421], [-9.048, 15.918, -14.403], [-2.248, 3.946, -14.519], [-3.593, 9.494, -14.531], [-5.094, 11.081, -13.794], [-8.336, 11.995, -13.637], [-5.993, 6.858, -13.634], [-3.199, 5.977, -13.588], [-0.229, 4.86, -13.509], [3.002, 4.99, -13.409], [0.137, 7.334, -13.269], [-11.403, 12.287, -12.992], [-10.809, 14.929, -13.004], [-6.324, 13.219, -12.36], [-2.343, 8.742, -12.382], [-7.222, 8.945, -12.239], [-2.103, 3.84, -11.824], [-6.47, 6.636, -10.824], [-2.167, 6.397, -10.87], [-6.364, 10.978, -10.738], [2.116, 2.852, -10.689], [-10.914, 10.97, -10.644], [2.229, 5.562, -10.602], [0.007, 6.445, -9.258], [-8.637, 11.001, -9.238], [-4.31, 6.573, -9.263], [-4.241, 10.937, -9.18], [-8.782, 15.284, -9.202], [0.008, 2.094, -9.202], [-4.348, 13.147, -7.693], [-8.725, 13.124, -7.659], [0.008, 8.684, -7.736], [-4.347, 8.718, -7.678], [0.031, -0.02, -7.639], [-0.049, 4.305, -7.688], [-6.537, 13.075, -6.152], [-10.896, 13.075, -6.152], [-2.179, 8.716, -6.152], [-6.537, 8.716, -6.152], [2.179, 4.358, -6.152], [-2.179, 4.358, -6.152], [-6.537, 10.896, -4.608], [-6.537, 15.254, -4.608], [-2.179, 6.537, -4.608], [-2.179, 10.896, -4.608], [2.179, 2.179, -4.608], [2.179, 6.537, -4.608], [-4.358, 10.896, -3.064], [-8.716, 10.896, -3.064], [0.0, 6.537, -3.064], [-4.358, 6.537, -3.064], [-8.716, 15.254, -3.064], [0.0, 2.179, -3.064], [-4.358, 13.075, -1.532], [-8.716, 13.075, -1.532], [0.0, 8.716, -1.532], [-4.358, 8.716, -1.532], [0.0, 0.0, -1.532], [0.0, 4.358, -1.532], [-6.537, 13.075, 0.0], [-10.896, 13.075, 0.0], [-2.179, 8.716, 0.0], [-6.537, 8.716, 0.0], [2.179, 4.358, 0.0], [-2.179, 4.358, 0.0], [-6.537, 10.896, 1.544], [-6.537, 15.254, 1.544], [-2.179, 6.537, 1.544], [-2.179, 10.896, 1.544], [2.179, 2.179, 1.544], [2.179, 6.537, 1.544], [-4.358, 10.896, 3.088], [-8.716, 10.896, 3.088], [0.0, 6.537, 3.088], [-4.358, 6.537, 3.088], [-8.716, 15.254, 3.088], [0.0, 2.179, 3.088], [-4.358, 13.075, 4.62], [-8.716, 13.075, 4.62], [0.0, 8.716, 4.62], [-4.358, 8.716, 4.62], [0.0, 0.0, 4.62], [0.0, 4.358, 4.62], [-6.537, 13.075, 6.152], [-10.896, 13.075, 6.152], [-2.179, 8.716, 6.152], [-6.537, 8.716, 6.152], [2.179, 4.358, 6.152], [-2.179, 4.358, 6.152], [-6.596, 10.921, 7.708], [-6.584, 15.285, 7.769], [-2.216, 6.511, 7.678], [-2.187, 10.906, 7.651], [2.138, 2.136, 7.715], [2.22, 6.571, 7.725], [-0.029, 6.515, 9.18], [-4.408, 6.618, 9.221], [-4.352, 10.958, 9.182], [-8.815, 15.332, 9.332], [-8.737, 11.118, 9.348], [0.015, 2.123, 9.371], [0.974, 4.389, 10.529], [-8.421, 8.813, 10.584], [-0.299, 8.747, 10.659], [3.541, 4.402, 10.953], [-4.327, 8.823, 10.747], [-8.739, 13.274, 11.105], [-2.316, 3.743, 11.76], [-6.419, 8.662, 12.318], [-2.284, 8.2, 12.478], [-5.769, 13.103, 12.646], [-11.853, 11.908, 12.776], [0.174, 4.421, 13.244], [-8.067, 13.673, 13.275], [-10.417, 14.155, 13.447], [0.411, 7.024, 13.472], [-6.138, 6.384, 13.717], [-8.319, 11.376, 13.786], [-3.021, 5.751, 13.766], [3.205, 4.381, 13.742], [-4.836, 11.064, 14.203], [-1.945, 3.657, 14.544], [-10.292, 10.376, 14.581], [-6.813, 9.745, 14.62], [1.434, 2.845, 14.615], [-3.495, 9.2, 14.707], [-0.746, 8.692, 14.716], [-8.882, 15.493, 14.737], [-12.161, 13.442, 15.128], [-6.574, 12.329, 15.245], [-1.015, 6.08, 15.284], [1.704, 5.52, 15.233], [-9.396, 12.915, 15.37], [-4.417, 6.738, 15.411], [-7.288, 7.367, 15.525], [-0.554, 2.089, 15.625], [-8.76, 9.089, 15.715], [-5.394, 8.635, 15.933], [-2.388, 7.79, 15.993], [0.716, 7.429, 15.993], [-7.605, 14.176, 16.01], [-10.503, 14.763, 16.089], [-6.754, 10.676, 16.716], [-1.578, 4.451, 16.694], [-9.885, 11.218, 16.704], [1.373, 3.822, 16.701], [-8.552, 16.411, 16.81], [-3.457, 10.079, 16.864], [-4.793, 5.118, 16.876], [-4.792, 11.957, 17.444], [3.262, 5.124, 17.484], [0.354, 5.72, 17.508], [-7.964, 12.528, 17.546], [-10.91, 13.124, 17.548], [-2.773, 6.3, 17.579], [-5.872, 6.996, 17.578], [-7.282, 15.06, 18.205], [-8.52, 10.062, 18.112], [-10.392, 15.69, 18.212], [-3.356, 3.883, 18.184], [-0.356, 3.222, 18.148], [-2.174, 8.824, 18.255], [-5.34, 9.476, 18.131], [-6.124, 13.179, 18.811], [-7.332, 8.215, 18.762], [-9.206, 13.817, 18.916], [2.072, 6.368, 18.907], [0.739, 1.326, 18.81], [-0.975, 6.977, 18.866], [-4.126, 7.591, 18.866], [-11.202, 12.305, 19.734], [-8.104, 11.66, 19.702], [3.111, 4.218, 19.709], [-2.96, 5.482, 19.762], [0.103, 4.832, 19.672], [-1.768, 10.48, 19.719], [-4.956, 11.081, 19.648], [-10.061, 10.433, 20.37], [-6.901, 9.813, 20.318], [-8.83, 15.423, 20.429], [-1.804, 3.616, 20.414], [1.167, 2.93, 20.388], [-0.575, 8.592, 20.4], [-3.741, 9.225, 20.336], [-6.285, 12.304, 21.034], [-3.183, 11.718, 21.001], [-9.415, 12.926, 21.11], [1.835, 5.478, 21.092], [-12.56, 13.516, 21.088], [-1.146, 6.1, 21.099], [-4.347, 6.708, 21.084], [-7.463, 14.165, 21.75], [-8.679, 9.236, 21.694], [-10.61, 14.766, 21.79], [0.778, 7.404, 21.783], [-0.571, 2.325, 21.816], [-2.4, 7.949, 21.711], [-5.549, 8.572, 21.653], [-9.839, 11.321, 22.612], [-6.674, 10.685, 22.558], [-8.654, 16.279, 22.675], [-1.593, 4.524, 22.65], [1.412, 3.831, 22.588], [-4.761, 5.1, 22.636], [-3.55, 10.092, 22.501], [-11.049, 13.162, 23.306], [-7.824, 12.553, 23.299], [3.282, 5.082, 23.337], [-2.816, 6.368, 23.283], [0.401, 5.768, 23.27], [-5.951, 6.97, 23.211], [-4.74, 11.956, 23.173]]}}, {"contact_face": "(100)", "contact_strains_percent": [6.0, -3.9], "area_angstrom2": 114.0, "formula": "Al32Ga24Ni84Sb48Si71", "electron_barrier_eV": 0.48, "hole_barrier_eV": 0.37, "interface_energy_J_per_m2": 1.35, "rough_electron_barriers_at_the_semiconductors_upper_and_lower_faces_from_the_field_in_its_middle_eV": [0.66, 0.29], "depth_of_the_deepest_atom_whose_bonding_differs_from_the_bulks_angstrom": 4.6, "k_mesh": [4, 2, 1], "largest_force_eV_per_angstrom": 0.068, "relaxation_settled": true, "thickest_mixed_layer_angstrom": 1.9, "contact_atoms": 155, "contact_atoms_over_3.6_angstrom_from_the_semiconductors": 100, "structure_from_the_learned_potential": {"lattice_angstrom": [[4.358, 8.716, 0.0], [-8.716, 8.716, 0.0], [-3.192, 5.477, 41.743]], "species": ["Ni", "Ni", "Ni", "Ni", "Ni", "Ni", "Ni", "Ni", "Ni", "Ni", "Ni", "Ni", "Si", "Si", "Si", "Si", "Si", "Si", "Si", "Si", "Si", "Ni", "Si", "Si", "Al", "Ni", "Ni", "Al", "Ni", "Ni", "Ni", "Ni", "Ni", "Ni", "Ni", "Ni", "Al", "Al", "Ni", "Al", "Al", "Al", "Sb", "Sb", "Sb", "Sb", "Sb", "Sb", "Ga", "Ga", "Ga", "Ga", "Ga", "Ga", "Sb", "Sb", "Sb", "Sb", "Sb", "Sb", "Al", "Al", "Al", "Al", "Al", "Al", "Sb", "Sb", "Sb", "Sb", "Sb", "Sb", "Ga", "Ga", "Ga", "Ga", "Ga", "Ga", "Sb", "Sb", "Sb", "Sb", "Sb", "Sb", "Al", "Al", "Al", "Al", "Al", "Al", "Sb", "Sb", "Sb", "Sb", "Sb", "Sb", "Ga", "Ga", "Ga", "Ga", "Ga", "Ga", "Sb", "Sb", "Sb", "Sb", "Sb", "Sb", "Al", "Al", "Al", "Al", "Al", "Al", "Sb", "Sb", "Sb", "Sb", "Sb", "Sb", "Ga", "Ga", "Ga", "Ga", "Ga", "Ga", "Sb", "Sb", "Sb", "Sb", "Al", "Al", "Sb", "Al", "Al", "Ni", "Sb", "Al", "Al", "Al", "Ni", "Ni", "Ni", "Ni", "Ni", "Ni", "Ni", "Ni", "Ni", "Ni", "Ni", "Si", "Si", "Si", "Si", "Si", "Si", "Si", "Si", "Si", "Si", "Si", "Si", "Ni", "Ni", "Ni", "Ni", "Ni", "Ni", "Ni", "Ni", "Ni", "Ni", "Ni", "Ni", "Si", "Si", "Si", "Si", "Si", "Si", "Si", "Si", "Si", "Si", "Si", "Si", "Ni", "Ni", "Ni", "Ni", "Ni", "Ni", "Ni", "Ni", "Ni", "Ni", "Ni", "Ni", "Si", "Si", "Si", "Si", "Si", "Si", "Si", "Si", "Si", "Si", "Si", "Si", "Ni", "Ni", "Ni", "Ni", "Ni", "Ni", "Ni", "Ni", "Ni", "Ni", "Ni", "Ni", "Si", "Si", "Si", "Si", "Si", "Si", "Si", "Si", "Si", "Si", "Si", "Si", "Ni", "Ni", "Ni", "Ni", "Ni", "Ni", "Ni", "Ni", "Ni", "Ni", "Ni", "Ni", "Si", "Si", "Si", "Si", "Si", "Si", "Si", "Si", "Si", "Si", "Si", "Si"], "cartesian_positions_angstrom": [[-6.286, 8.632, -14.333], [-2.611, 2.796, -14.259], [-4.772, 11.634, -14.198], [1.447, 5.974, -14.116], [-5.089, 5.976, -14.196], [0.338, 8.787, -14.123], [0.025, 3.074, -14.171], [-3.584, 8.9, -14.122], [-1.157, 5.652, -14.131], [-3.43, 14.523, -14.117], [-2.122, 12.081, -14.131], [2.986, 9.115, -14.088], [-6.726, 10.76, -13.374], [-3.186, 4.833, -13.372], [-0.26, 10.96, -13.315], [-3.841, 16.697, -13.184], [-5.34, 13.509, -12.98], [-2.373, 7.208, -12.781], [-4.973, 7.857, -12.64], [-3.371, 10.735, -12.601], [0.413, 4.698, -12.506], [-1.57, 9.24, -12.461], [-1.951, 13.856, -12.396], [-1.353, 2.338, -12.383], [2.391, 7.331, -12.382], [-0.07, 6.96, -12.096], [-6.697, 9.061, -11.903], [0.984, 9.381, -11.722], [1.051, 11.962, -11.709], [-4.222, 5.956, -11.711], [-4.021, 14.945, -11.666], [-5.405, 11.43, -11.628], [-1.548, 11.736, -11.608], [0.729, 2.658, -11.609], [3.707, 9.112, -11.537], [2.148, 5.316, -11.159], [-1.826, 5.048, -11.155], [-3.611, 12.734, -10.846], [-2.138, 7.304, -10.535], [-6.45, 7.195, -10.519], [-2.293, 9.719, -10.251], [-6.828, 10.118, -9.91], [-0.033, 11.122, -9.493], [0.15, 6.498, -9.509], [-4.758, 15.177, -9.309], [-0.571, 2.14, -9.311], [-4.158, 6.582, -9.176], [-4.473, 10.865, -9.01], [-4.341, 4.385, -7.676], [-4.361, 8.618, -7.538], [-4.35, 13.146, -7.625], [0.004, -0.011, -7.758], [-0.022, 4.364, -7.779], [0.006, 8.739, -7.88], [-2.179, 13.075, -6.152], [-6.537, 8.716, -6.152], [2.179, 4.358, -6.152], [2.179, 8.716, -6.152], [-2.179, 4.358, -6.152], [-2.179, 8.716, -6.152], [-2.179, 10.896, -4.608], [-6.537, 6.537, -4.608], [-6.537, 10.896, -4.608], [2.179, 6.537, -4.608], [-2.179, 2.179, -4.608], [-2.179, 6.537, -4.608], [0.0, 10.896, -3.064], [-4.358, 6.537, -3.064], [-4.358, 10.896, -3.064], [-4.358, 15.254, -3.064], [0.0, 2.179, -3.064], [0.0, 6.537, -3.064], [-4.358, 4.358, -1.532], [-4.358, 8.716, -1.532], [-4.358, 13.075, -1.532], [0.0, 0.0, -1.532], [0.0, 4.358, -1.532], [0.0, 8.716, -1.532], [-2.179, 13.075, 0.0], [-6.537, 8.716, 0.0], [2.179, 4.358, 0.0], [2.179, 8.716, 0.0], [-2.179, 4.358, 0.0], [-2.179, 8.716, 0.0], [-2.179, 10.896, 1.544], [-6.537, 6.537, 1.544], [-6.537, 10.896, 1.544], [2.179, 6.537, 1.544], [-2.179, 2.179, 1.544], [-2.179, 6.537, 1.544], [0.0, 10.896, 3.088], [-4.358, 6.537, 3.088], [-4.358, 10.896, 3.088], [-4.358, 15.254, 3.088], [0.0, 2.179, 3.088], [0.0, 6.537, 3.088], [-4.358, 4.358, 4.62], [-4.358, 8.716, 4.62], [-4.358, 13.075, 4.62], [0.0, 0.0, 4.62], [0.0, 4.358, 4.62], [0.0, 8.716, 4.62], [-2.179, 13.075, 6.152], [-6.537, 8.716, 6.152], [2.179, 4.358, 6.152], [2.179, 8.716, 6.152], [-2.179, 4.358, 6.152], [-2.179, 8.716, 6.152], [-2.18, 10.947, 7.671], [-6.498, 6.536, 7.708], [-6.485, 10.899, 7.699], [2.094, 6.518, 7.692], [-2.173, 2.181, 7.725], [-2.234, 6.5, 7.684], [-4.387, 15.143, 9.136], [-0.038, 11.056, 9.235], [-0.097, 6.324, 9.248], [0.059, 2.162, 9.237], [-4.306, 10.942, 9.276], [-4.339, 6.605, 9.331], [-0.692, 8.7, 10.406], [-3.294, 8.809, 10.566], [-4.285, 17.323, 10.584], [-4.496, 13.087, 10.865], [-4.268, 4.476, 10.964], [-0.304, 4.147, 11.066], [1.911, 8.709, 11.483], [-2.354, 13.534, 12.511], [-6.548, 12.906, 12.776], [-0.692, 6.888, 12.813], [-7.864, 8.041, 12.88], [-2.744, 4.648, 12.985], [-4.34, 9.47, 13.1], [-1.442, 1.658, 13.286], [-5.16, 6.841, 13.404], [-0.454, 3.841, 13.413], [-0.555, 10.747, 13.749], [2.233, 7.374, 13.768], [0.956, 2.102, 14.463], [-2.62, 7.956, 14.649], [-5.398, 11.33, 14.624], [-3.409, 14.945, 14.598], [-6.429, 8.648, 14.782], [-2.733, 3.054, 14.786], [4.044, 8.61, 14.852], [0.019, 8.305, 14.829], [-1.384, 5.743, 14.928], [-5.955, 14.028, 14.917], [-3.894, 5.563, 14.969], [-1.651, 12.872, 14.968], [-2.9, 10.544, 15.26], [-3.827, 12.807, 15.387], [1.963, 9.492, 15.563], [0.699, 6.309, 15.637], [-0.761, 3.711, 15.731], [-5.826, 6.541, 15.768], [-4.808, 9.603, 16.034], [-4.826, 15.409, 16.31], [0.216, 12.374, 16.377], [-1.186, 9.451, 16.373], [-6.376, 12.333, 16.434], [-7.73, 9.309, 16.582], [-2.681, 6.431, 16.658], [-2.941, 14.115, 17.229], [-2.205, 2.505, 17.27], [0.704, 8.376, 17.275], [-3.137, 8.637, 17.303], [-4.348, 11.456, 17.293], [-1.703, 11.57, 17.322], [-5.84, 8.21, 17.399], [-0.709, 5.438, 17.384], [0.487, 2.731, 17.372], [3.33, 8.662, 17.371], [1.98, 5.751, 17.389], [-4.628, 5.655, 17.489], [0.191, 10.468, 18.226], [-2.652, 4.548, 18.354], [-3.446, 16.158, 18.321], [-1.204, 7.571, 18.296], [-6.251, 10.441, 18.294], [-4.862, 13.422, 18.291], [-3.041, 10.484, 18.942], [-1.637, 13.289, 18.983], [2.02, 7.556, 18.954], [-4.433, 7.504, 19.006], [-0.882, 1.702, 18.974], [0.629, 4.613, 18.986], [0.12, 8.674, 19.867], [1.552, 11.479, 19.872], [-3.517, 14.423, 19.902], [-1.314, 5.72, 19.89], [-6.4, 8.604, 19.882], [-4.96, 11.544, 19.88], [-1.118, 11.23, 19.943], [-4.038, 5.397, 19.968], [3.956, 8.332, 19.948], [-2.552, 8.422, 19.929], [1.058, 2.532, 19.935], [2.521, 5.49, 19.949], [2.054, 9.433, 20.859], [-0.87, 3.624, 20.85], [-5.942, 6.526, 20.858], [0.591, 6.574, 20.856], [-4.49, 9.462, 20.847], [-3.042, 12.347, 20.866], [-1.218, 9.459, 21.547], [0.229, 12.327, 21.535], [-4.852, 15.263, 21.551], [-2.686, 6.552, 21.502], [-7.753, 9.434, 21.518], [-6.32, 12.362, 21.521], [0.697, 8.366, 22.438], [-2.21, 2.524, 22.44], [-2.939, 14.155, 22.449], [-0.755, 5.448, 22.426], [-5.835, 8.341, 22.428], [-4.388, 11.264, 22.441], [-1.698, 11.537, 22.512], [-4.598, 5.697, 22.497], [3.396, 8.631, 22.508], [-3.143, 8.626, 22.492], [0.485, 2.791, 22.493], [1.936, 5.728, 22.497], [0.217, 10.447, 23.429], [-2.676, 4.605, 23.399], [-3.412, 16.229, 23.414], [-1.226, 7.532, 23.401], [-6.298, 10.426, 23.408], [-4.865, 13.348, 23.411], [-3.032, 10.456, 24.094], [-1.619, 13.328, 24.099], [2.02, 7.533, 24.084], [-4.473, 7.497, 24.072], [-0.868, 1.702, 24.092], [0.615, 4.635, 24.071], [0.123, 8.637, 24.996], [1.531, 11.55, 25.033], [-3.532, 14.431, 25.026], [-1.314, 5.704, 24.95], [-6.398, 8.579, 24.952], [-4.936, 11.547, 24.993], [-1.128, 11.289, 25.085], [-4.042, 5.388, 25.044], [3.932, 8.283, 25.068], [-2.558, 8.375, 25.035], [1.071, 2.562, 25.028], [2.542, 5.49, 25.084], [2.035, 9.496, 25.966], [-0.89, 3.602, 25.934], [-5.942, 6.492, 25.96], [0.611, 6.554, 25.978], [-4.489, 9.444, 25.937], [-3.068, 12.41, 26.071], [-1.214, 9.454, 26.652], [0.17, 12.401, 26.732], [-4.838, 15.227, 26.762], [-2.684, 6.519, 26.558], [-7.765, 9.441, 26.521], [-6.285, 12.337, 26.604]]}, "structure_relaxed_in_r2scan": {"lattice_angstrom": [[4.358, 8.716, 0.0], [-8.716, 8.716, 0.0], [-3.193, 5.478, 41.754]], "species": ["Ni", "Ni", "Ni", "Ni", "Ni", "Ni", "Ni", "Ni", "Ni", "Ni", "Ni", "Ni", "Si", "Si", "Si", "Si", "Si", "Si", "Si", "Si", "Si", "Ni", "Si", "Si", "Al", "Ni", "Ni", "Al", "Ni", "Ni", "Ni", "Ni", "Ni", "Ni", "Ni", "Ni", "Al", "Al", "Ni", "Al", "Al", "Al", "Sb", "Sb", "Sb", "Sb", "Sb", "Sb", "Ga", "Ga", "Ga", "Ga", "Ga", "Ga", "Sb", "Sb", "Sb", "Sb", "Sb", "Sb", "Al", "Al", "Al", "Al", "Al", "Al", "Sb", "Sb", "Sb", "Sb", "Sb", "Sb", "Ga", "Ga", "Ga", "Ga", "Ga", "Ga", "Sb", "Sb", "Sb", "Sb", "Sb", "Sb", "Al", "Al", "Al", "Al", "Al", "Al", "Sb", "Sb", "Sb", "Sb", "Sb", "Sb", "Ga", "Ga", "Ga", "Ga", "Ga", "Ga", "Sb", "Sb", "Sb", "Sb", "Sb", "Sb", "Al", "Al", "Al", "Al", "Al", "Al", "Sb", "Sb", "Sb", "Sb", "Sb", "Sb", "Ga", "Ga", "Ga", "Ga", "Ga", "Ga", "Sb", "Sb", "Sb", "Sb", "Al", "Al", "Sb", "Al", "Al", "Ni", "Sb", "Al", "Al", "Al", "Ni", "Ni", "Ni", "Ni", "Ni", "Ni", "Ni", "Ni", "Ni", "Ni", "Ni", "Si", "Si", "Si", "Si", "Si", "Si", "Si", "Si", "Si", "Si", "Si", "Si", "Ni", "Ni", "Ni", "Ni", "Ni", "Ni", "Ni", "Ni", "Ni", "Ni", "Ni", "Ni", "Si", "Si", "Si", "Si", "Si", "Si", "Si", "Si", "Si", "Si", "Si", "Si", "Ni", "Ni", "Ni", "Ni", "Ni", "Ni", "Ni", "Ni", "Ni", "Ni", "Ni", "Ni", "Si", "Si", "Si", "Si", "Si", "Si", "Si", "Si", "Si", "Si", "Si", "Si", "Ni", "Ni", "Ni", "Ni", "Ni", "Ni", "Ni", "Ni", "Ni", "Ni", "Ni", "Ni", "Si", "Si", "Si", "Si", "Si", "Si", "Si", "Si", "Si", "Si", "Si", "Si", "Ni", "Ni", "Ni", "Ni", "Ni", "Ni", "Ni", "Ni", "Ni", "Ni", "Ni", "Ni", "Si", "Si", "Si", "Si", "Si", "Si", "Si", "Si", "Si", "Si", "Si", "Si"], "cartesian_positions_angstrom": [[-6.277, 8.608, -14.326], [-2.645, 2.773, -14.243], [-4.762, 11.657, -14.179], [1.47, 5.958, -14.107], [-5.082, 6.0, -14.196], [0.353, 8.831, -14.142], [0.02, 3.046, -14.155], [-3.596, 8.88, -14.126], [-1.158, 5.646, -14.106], [-3.409, 14.515, -14.116], [-2.136, 12.108, -14.127], [3.009, 9.126, -14.095], [-6.712, 10.746, -13.356], [-3.192, 4.832, -13.367], [-0.304, 10.97, -13.298], [-3.84, 16.681, -13.189], [-5.338, 13.55, -12.99], [-2.346, 7.192, -12.766], [-4.953, 7.897, -12.604], [-3.383, 10.713, -12.598], [0.406, 4.713, -12.488], [-1.56, 9.223, -12.465], [-1.931, 13.867, -12.386], [-1.365, 2.343, -12.378], [2.385, 7.372, -12.408], [-0.062, 6.986, -12.056], [-6.715, 9.054, -11.887], [0.971, 9.396, -11.724], [1.035, 11.962, -11.71], [-4.218, 5.975, -11.714], [-4.03, 14.964, -11.64], [-5.413, 11.442, -11.61], [-1.565, 11.73, -11.594], [0.719, 2.66, -11.599], [3.715, 9.134, -11.56], [2.156, 5.364, -11.169], [-1.841, 5.033, -11.14], [-3.61, 12.739, -10.87], [-2.165, 7.297, -10.524], [-6.42, 7.17, -10.526], [-2.301, 9.692, -10.252], [-6.836, 10.1, -9.894], [-0.038, 11.181, -9.512], [0.145, 6.52, -9.516], [-4.82, 15.14, -9.285], [-0.611, 2.096, -9.306], [-4.156, 6.581, -9.162], [-4.471, 10.873, -9.017], [-4.344, 4.399, -7.658], [-4.37, 8.616, -7.535], [-4.351, 13.142, -7.61], [0.015, -0.04, -7.745], [-0.012, 4.351, -7.807], [0.004, 8.749, -7.883], [-2.179, 13.075, -6.152], [-6.537, 8.716, -6.152], [2.179, 4.358, -6.152], [2.179, 8.716, -6.152], [-2.179, 4.358, -6.152], [-2.179, 8.716, -6.152], [-2.179, 10.896, -4.608], [-6.537, 6.537, -4.608], [-6.537, 10.896, -4.608], [2.179, 6.537, -4.608], [-2.179, 2.179, -4.608], [-2.179, 6.537, -4.608], [0.0, 10.896, -3.064], [-4.358, 6.537, -3.064], [-4.358, 10.896, -3.064], [-4.358, 15.254, -3.064], [0.0, 2.179, -3.064], [0.0, 6.537, -3.064], [-4.358, 4.358, -1.532], [-4.358, 8.716, -1.532], [-4.358, 13.075, -1.532], [0.0, 0.0, -1.532], [0.0, 4.358, -1.532], [0.0, 8.716, -1.532], [-2.179, 13.075, 0.0], [-6.537, 8.716, 0.0], [2.179, 4.358, 0.0], [2.179, 8.716, 0.0], [-2.179, 4.358, 0.0], [-2.179, 8.716, 0.0], [-2.179, 10.896, 1.544], [-6.537, 6.537, 1.544], [-6.537, 10.896, 1.544], [2.179, 6.537, 1.544], [-2.179, 2.179, 1.544], [-2.179, 6.537, 1.544], [0.0, 10.896, 3.088], [-4.358, 6.537, 3.088], [-4.358, 10.896, 3.088], [-4.358, 15.254, 3.088], [0.0, 2.179, 3.088], [0.0, 6.537, 3.088], [-4.358, 4.358, 4.62], [-4.358, 8.716, 4.62], [-4.358, 13.075, 4.62], [0.0, 0.0, 4.62], [0.0, 4.358, 4.62], [0.0, 8.716, 4.62], [-2.179, 13.075, 6.152], [-6.537, 8.716, 6.152], [2.179, 4.358, 6.152], [2.179, 8.716, 6.152], [-2.179, 4.358, 6.152], [-2.179, 8.716, 6.152], [-2.183, 10.953, 7.673], [-6.494, 6.531, 7.71], [-6.479, 10.907, 7.691], [2.093, 6.518, 7.698], [-2.162, 2.179, 7.724], [-2.23, 6.498, 7.691], [-4.386, 15.147, 9.131], [-0.04, 11.07, 9.229], [-0.101, 6.318, 9.268], [0.078, 2.177, 9.229], [-4.319, 10.943, 9.285], [-4.34, 6.62, 9.345], [-0.635, 8.717, 10.435], [-3.255, 8.823, 10.553], [-4.216, 17.337, 10.562], [-4.505, 13.099, 10.869], [-4.262, 4.476, 10.967], [-0.403, 4.136, 11.052], [1.98, 8.717, 11.426], [-2.371, 13.613, 12.498], [-6.597, 12.941, 12.797], [-0.655, 6.956, 12.821], [-7.844, 8.018, 12.886], [-2.71, 4.664, 12.981], [-4.324, 9.526, 13.123], [-1.447, 1.63, 13.268], [-5.116, 6.874, 13.396], [-0.463, 3.786, 13.418], [-0.527, 10.726, 13.699], [2.186, 7.389, 13.724], [0.954, 2.087, 14.478], [-2.629, 7.933, 14.646], [-5.396, 11.365, 14.613], [-3.406, 14.95, 14.613], [-6.416, 8.637, 14.781], [-2.738, 3.033, 14.767], [4.023, 8.583, 14.855], [0.007, 8.333, 14.867], [-1.366, 5.751, 14.918], [-5.959, 14.049, 14.927], [-3.896, 5.546, 14.949], [-1.647, 12.847, 14.908], [-2.899, 10.511, 15.252], [-3.805, 12.803, 15.407], [1.952, 9.485, 15.548], [0.697, 6.316, 15.625], [-0.79, 3.72, 15.717], [-5.826, 6.523, 15.752], [-4.813, 9.624, 16.044], [-4.816, 15.394, 16.332], [0.226, 12.384, 16.34], [-1.198, 9.433, 16.404], [-6.361, 12.341, 16.438], [-7.728, 9.287, 16.575], [-2.684, 6.399, 16.643], [-2.936, 14.107, 17.245], [-2.201, 2.51, 17.265], [0.702, 8.363, 17.298], [-3.136, 8.599, 17.299], [-4.34, 11.49, 17.301], [-1.679, 11.569, 17.298], [-5.839, 8.196, 17.392], [-0.704, 5.427, 17.389], [0.484, 2.722, 17.337], [3.327, 8.67, 17.368], [1.966, 5.762, 17.389], [-4.646, 5.621, 17.482], [0.204, 10.464, 18.22], [-2.645, 4.543, 18.357], [-3.43, 16.147, 18.338], [-1.202, 7.549, 18.303], [-6.224, 10.435, 18.287], [-4.868, 13.439, 18.283], [-3.046, 10.485, 18.925], [-1.644, 13.282, 18.998], [2.028, 7.561, 18.97], [-4.439, 7.504, 19.01], [-0.875, 1.71, 18.975], [0.636, 4.594, 18.989], [0.115, 8.68, 19.871], [1.543, 11.481, 19.866], [-3.531, 14.412, 19.916], [-1.311, 5.713, 19.897], [-6.403, 8.612, 19.9], [-4.964, 11.543, 19.901], [-1.113, 11.209, 19.939], [-4.033, 5.404, 19.965], [3.969, 8.344, 19.949], [-2.551, 8.437, 19.925], [1.073, 2.52, 19.934], [2.524, 5.488, 19.949], [2.056, 9.441, 20.861], [-0.87, 3.62, 20.847], [-5.956, 6.525, 20.859], [0.593, 6.573, 20.856], [-4.487, 9.471, 20.842], [-3.036, 12.335, 20.868], [-1.224, 9.463, 21.555], [0.224, 12.323, 21.532], [-4.856, 15.26, 21.56], [-2.692, 6.56, 21.502], [-7.758, 9.436, 21.534], [-6.319, 12.364, 21.531], [0.702, 8.372, 22.446], [-2.199, 2.537, 22.451], [-2.933, 14.148, 22.471], [-0.755, 5.46, 22.442], [-5.831, 8.353, 22.435], [-4.381, 11.262, 22.459], [-1.704, 11.54, 22.528], [-4.607, 5.692, 22.495], [3.39, 8.624, 22.514], [-3.15, 8.629, 22.499], [0.489, 2.79, 22.5], [1.932, 5.725, 22.514], [0.222, 10.45, 23.428], [-2.676, 4.607, 23.387], [-3.406, 16.221, 23.416], [-1.22, 7.539, 23.394], [-6.288, 10.428, 23.414], [-4.86, 13.345, 23.424], [-3.031, 10.452, 24.116], [-1.613, 13.326, 24.121], [2.02, 7.533, 24.093], [-4.471, 7.497, 24.08], [-0.866, 1.703, 24.1], [0.618, 4.64, 24.079], [0.119, 8.64, 25.005], [1.525, 11.545, 25.038], [-3.539, 14.423, 25.052], [-1.315, 5.708, 24.96], [-6.407, 8.586, 24.954], [-4.93, 11.551, 25.02], [-1.123, 11.284, 25.094], [-4.022, 5.395, 25.026], [3.939, 8.298, 25.063], [-2.547, 8.374, 25.038], [1.073, 2.572, 25.025], [2.542, 5.483, 25.098], [2.03, 9.497, 25.972], [-0.895, 3.6, 25.937], [-5.925, 6.502, 25.956], [0.608, 6.568, 25.994], [-4.5, 9.431, 25.965], [-3.054, 12.404, 26.107], [-1.22, 9.437, 26.684], [0.167, 12.425, 26.742], [-4.867, 15.258, 26.784], [-2.676, 6.511, 26.569], [-7.774, 9.453, 26.532], [-6.29, 12.337, 26.626]]}}, {"contact_face": "(001)", "contact_strains_percent": [-3.0, -4.6], "area_angstrom2": 95.0, "formula": "Al27Ga20Ni61Sb41Si48", "electron_barrier_eV": 0.52, "hole_barrier_eV": 0.33, "interface_energy_J_per_m2": 1.12, "rough_electron_barriers_at_the_semiconductors_upper_and_lower_faces_from_the_field_in_its_middle_eV": [0.66, 0.38], "depth_of_the_deepest_atom_whose_bonding_differs_from_the_bulks_angstrom": 4.4, "k_mesh": [4, 4, 1], "largest_force_eV_per_angstrom": 0.09, "relaxation_settled": true, "thickest_mixed_layer_angstrom": 1.1, "contact_atoms": 109, "contact_atoms_over_3.6_angstrom_from_the_semiconductors": 58, "structure_from_the_learned_potential": {"lattice_angstrom": [[4.358, 8.716, 0.0], [-8.716, 4.358, 0.0], [-2.489, -2.674, 38.749]], "species": ["Ni", "Ni", "Ni", "Ni", "Ni", "Ni", "Si", "Si", "Si", "Si", "Si", "Si", "Ni", "Si", "Si", "Si", "Si", "Si", "Ni", "Si", "Ni", "Ni", "Ni", "Ni", "Ni", "Ni", "Ni", "Ni", "Ni", "Ni", "Al", "Al", "Al", "Al", "Al", "Al", "Sb", "Ni", "Sb", "Sb", "Sb", "Sb", "Ga", "Ga", "Ga", "Ga", "Ga", "Sb", "Sb", "Sb", "Sb", "Sb", "Al", "Al", "Al", "Al", "Al", "Sb", "Sb", "Sb", "Sb", "Sb", "Ga", "Ga", "Ga", "Ga", "Ga", "Sb", "Sb", "Sb", "Sb", "Sb", "Al", "Al", "Al", "Al", "Al", "Sb", "Sb", "Sb", "Sb", "Sb", "Ga", "Ga", "Ga", "Ga", "Ga", "Sb", "Sb", "Sb", "Sb", "Sb", "Al", "Al", "Al", "Al", "Al", "Sb", "Sb", "Sb", "Sb", "Sb", "Ga", "Ga", "Ga", "Ga", "Ga", "Sb", "Sb", "Sb", "Sb", "Al", "Sb", "Al", "Al", "Sb", "Al", "Al", "Al", "Ni", "Ni", "Ni", "Ni", "Ni", "Ni", "Ni", "Ni", "Ni", "Ni", "Ni", "Ni", "Si", "Si", "Si", "Si", "Si", "Si", "Si", "Si", "Si", "Si", "Si", "Si", "Ni", "Ni", "Ni", "Ni", "Ni", "Ni", "Ni", "Ni", "Ni", "Ni", "Ni", "Ni", "Si", "Si", "Si", "Si", "Si", "Si", "Si", "Si", "Si", "Si", "Si", "Si", "Ni", "Ni", "Ni", "Ni", "Ni", "Ni", "Ni", "Ni", "Ni", "Ni", "Ni", "Ni", "Si", "Si", "Si", "Si", "Si", "Si", "Si", "Si", "Si", "Si", "Si", "Si", "Ni", "Ni", "Ni", "Ni", "Ni", "Ni"], "cartesian_positions_angstrom": [[-2.437, 5.147, -14.717], [-6.68, 7.564, -14.615], [-8.115, 4.551, -14.584], [-0.794, 8.43, -14.515], [-5.284, 10.258, -14.481], [-3.861, 2.3, -14.529], [-0.019, 2.289, -13.941], [2.929, 8.036, -13.753], [1.328, 5.251, -13.718], [-2.745, 7.288, -13.725], [-4.39, 4.475, -13.758], [-1.557, 10.392, -13.588], [-0.681, 6.247, -13.578], [-5.197, 6.885, -13.084], [-2.312, 1.654, -13.026], [-3.798, 9.455, -12.808], [-1.177, 4.193, -12.949], [-6.758, 3.924, -12.817], [-7.201, 6.1, -12.504], [0.438, 7.723, -12.471], [-5.932, 8.899, -12.245], [-4.627, 11.406, -12.092], [-3.138, 3.525, -12.068], [-0.008, 9.883, -12.033], [2.283, 8.663, -11.673], [-5.011, 5.162, -11.67], [-3.717, 7.561, -11.591], [-0.764, 2.487, -11.549], [0.35, 5.326, -11.544], [-2.388, 10.765, -11.432], [-2.395, 5.687, -11.3], [-8.486, 4.746, -11.092], [-7.262, 7.658, -10.683], [-1.735, 8.548, -10.885], [2.22, 6.451, -10.663], [-2.72, 1.59, -10.115], [-4.865, 3.17, -10.114], [0.473, 8.159, -10.131], [-4.094, 10.864, -9.402], [-0.578, 6.097, -9.298], [-4.9, 6.806, -9.449], [-0.405, 2.168, -8.912], [-4.409, 4.621, -7.778], [-4.333, 8.753, -7.718], [0.025, -0.166, -7.67], [0.009, 4.344, -7.5], [0.045, 8.726, -7.903], [-6.537, 4.358, -6.152], [2.179, 4.358, -6.152], [2.179, 8.716, -6.152], [-2.179, 4.358, -6.152], [-2.179, 8.716, -6.152], [-2.179, 10.896, -4.608], [-6.537, 6.537, -4.608], [2.179, 6.537, -4.608], [-2.179, 2.179, -4.608], [-2.179, 6.537, -4.608], [-4.358, 2.179, -3.064], [-4.358, 6.537, -3.064], [-4.358, 10.896, -3.064], [0.0, 2.179, -3.064], [0.0, 6.537, -3.064], [-4.358, 4.358, -1.532], [-4.358, 8.716, -1.532], [0.0, 0.0, -1.532], [0.0, 4.358, -1.532], [0.0, 8.716, -1.532], [-6.537, 4.358, 0.0], [2.179, 4.358, 0.0], [2.179, 8.716, 0.0], [-2.179, 4.358, 0.0], [-2.179, 8.716, 0.0], [-2.179, 10.896, 1.544], [-6.537, 6.537, 1.544], [2.179, 6.537, 1.544], [-2.179, 2.179, 1.544], [-2.179, 6.537, 1.544], [-4.358, 2.179, 3.088], [-4.358, 6.537, 3.088], [-4.358, 10.896, 3.088], [0.0, 2.179, 3.088], [0.0, 6.537, 3.088], [-4.358, 4.358, 4.62], [-4.358, 8.716, 4.62], [0.0, 0.0, 4.62], [0.0, 4.358, 4.62], [0.0, 8.716, 4.62], [-6.537, 4.358, 6.152], [2.179, 4.358, 6.152], [2.179, 8.716, 6.152], [-2.179, 4.358, 6.152], [-2.179, 8.716, 6.152], [-2.195, 10.888, 7.74], [-6.558, 6.544, 7.682], [2.192, 6.534, 7.715], [-2.228, 2.136, 7.692], [-2.203, 6.579, 7.642], [-4.353, 6.596, 9.173], [-0.05, 6.483, 9.19], [-0.03, 2.161, 9.213], [-0.004, 10.854, 9.32], [-4.366, 10.934, 9.339], [-3.48, 4.406, 10.47], [-0.873, 4.321, 10.62], [0.177, 8.567, 10.794], [-8.337, 4.448, 10.861], [-4.587, 8.733, 10.874], [1.578, 4.414, 11.998], [2.45, 8.965, 12.313], [-4.949, 4.851, 12.72], [-2.392, 10.66, 12.702], [-3.986, 7.518, 13.031], [-1.005, 7.915, 13.267], [-7.779, 4.379, 13.448], [1.409, 6.685, 13.478], [-1.686, 4.495, 13.697], [-6.557, 6.873, 13.901], [-4.739, 9.941, 14.162], [-3.174, 1.808, 14.132], [3.238, 7.834, 14.644], [1.83, 4.716, 14.733], [-1.078, 9.94, 14.778], [-3.923, 4.015, 14.852], [-2.608, 6.737, 14.806], [0.166, 1.698, 14.934], [-3.133, 11.282, 15.208], [0.837, 8.452, 15.292], [-4.758, 7.89, 15.355], [-0.296, 5.923, 15.342], [-6.249, 5.02, 15.434], [-1.801, 2.945, 15.679], [-2.748, 8.856, 15.939], [0.238, 3.74, 16.022], [-1.532, 0.76, 16.102], [-5.479, 3.005, 16.138], [-4.182, 5.831, 16.14], [1.77, 6.6, 16.068], [-4.648, 11.682, 16.821], [-6.157, 8.692, 16.913], [-0.366, 9.404, 16.923], [-1.796, 6.545, 16.919], [-7.664, 5.792, 16.985], [-3.258, 3.679, 17.123], [-4.109, 9.504, 17.65], [-7.001, 3.695, 17.698], [0.252, 7.279, 17.67], [-5.573, 6.59, 17.713], [-1.145, 4.457, 17.735], [-2.688, 1.541, 17.827], [-3.341, 5.585, 18.364], [0.992, 3.328, 18.3], [-4.859, 2.546, 18.349], [-0.521, 0.385, 18.305], [-1.951, 8.403, 18.267], [2.491, 6.276, 18.234], [-5.408, 4.71, 19.028], [-1.078, 2.56, 19.048], [-2.574, 10.518, 19.014], [1.787, 8.341, 19.04], [-4.02, 7.675, 19.033], [0.437, 5.452, 19.037], [-6.32, 6.963, 19.905], [-1.917, 4.829, 19.928], [-7.779, 4.092, 19.896], [-3.447, 1.899, 20.002], [-4.9, 9.899, 19.908], [-0.526, 7.676, 19.854], [0.335, 1.866, 20.648], [-4.003, 4.075, 20.678], [3.24, 7.67, 20.636], [-1.169, 9.767, 20.606], [1.772, 4.695, 20.683], [-2.592, 6.938, 20.624], [-6.197, 5.096, 21.235], [-1.851, 2.964, 21.278], [-3.314, 10.931, 21.229], [1.023, 8.67, 21.241], [-4.782, 8.022, 21.261], [-0.353, 5.865, 21.243], [-4.156, 5.946, 22.035], [0.197, 3.716, 22.044], [-5.59, 2.947, 21.904], [-1.271, 0.834, 21.958], [-2.756, 8.808, 21.994], [1.731, 6.578, 21.982], [-7.58, 5.829, 22.832], [-3.26, 3.718, 22.875], [-4.676, 11.66, 22.872], [-0.418, 9.332, 22.818], [-6.192, 8.667, 22.93], [-1.798, 6.562, 22.796], [-5.542, 6.591, 23.713], [-1.176, 4.468, 23.624], [-6.959, 3.725, 23.537], [-2.703, 1.516, 23.554], [-4.13, 9.492, 23.663], [0.248, 7.222, 23.551]]}, "structure_relaxed_in_r2scan": {"lattice_angstrom": [[4.358, 8.716, 0.0], [-8.716, 4.358, 0.0], [-2.481, -2.665, 38.715]], "species": ["Ni", "Ni", "Ni", "Ni", "Ni", "Ni", "Si", "Si", "Si", "Si", "Si", "Si", "Ni", "Si", "Si", "Si", "Si", "Si", "Ni", "Si", "Ni", "Ni", "Ni", "Ni", "Ni", "Ni", "Ni", "Ni", "Ni", "Ni", "Al", "Al", "Al", "Al", "Al", "Al", "Sb", "Ni", "Sb", "Sb", "Sb", "Sb", "Ga", "Ga", "Ga", "Ga", "Ga", "Sb", "Sb", "Sb", "Sb", "Sb", "Al", "Al", "Al", "Al", "Al", "Sb", "Sb", "Sb", "Sb", "Sb", "Ga", "Ga", "Ga", "Ga", "Ga", "Sb", "Sb", "Sb", "Sb", "Sb", "Al", "Al", "Al", "Al", "Al", "Sb", "Sb", "Sb", "Sb", "Sb", "Ga", "Ga", "Ga", "Ga", "Ga", "Sb", "Sb", "Sb", "Sb", "Sb", "Al", "Al", "Al", "Al", "Al", "Sb", "Sb", "Sb", "Sb", "Sb", "Ga", "Ga", "Ga", "Ga", "Ga", "Sb", "Sb", "Sb", "Sb", "Al", "Sb", "Al", "Al", "Sb", "Al", "Al", "Al", "Ni", "Ni", "Ni", "Ni", "Ni", "Ni", "Ni", "Ni", "Ni", "Ni", "Ni", "Ni", "Si", "Si", "Si", "Si", "Si", "Si", "Si", "Si", "Si", "Si", "Si", "Si", "Ni", "Ni", "Ni", "Ni", "Ni", "Ni", "Ni", "Ni", "Ni", "Ni", "Ni", "Ni", "Si", "Si", "Si", "Si", "Si", "Si", "Si", "Si", "Si", "Si", "Si", "Si", "Ni", "Ni", "Ni", "Ni", "Ni", "Ni", "Ni", "Ni", "Ni", "Ni", "Ni", "Ni", "Si", "Si", "Si", "Si", "Si", "Si", "Si", "Si", "Si", "Si", "Si", "Si", "Ni", "Ni", "Ni", "Ni", "Ni", "Ni"], "cartesian_positions_angstrom": [[-2.447, 5.11, -14.665], [-6.692, 7.535, -14.603], [-8.121, 4.553, -14.603], [-0.816, 8.405, -14.512], [-5.275, 10.263, -14.459], [-3.858, 2.323, -14.515], [-0.031, 2.286, -13.915], [2.919, 8.043, -13.751], [1.339, 5.243, -13.686], [-2.746, 7.259, -13.674], [-4.434, 4.484, -13.758], [-1.564, 10.373, -13.607], [-0.681, 6.238, -13.552], [-5.218, 6.875, -13.064], [-2.332, 1.636, -13.036], [-3.796, 9.462, -12.785], [-1.16, 4.202, -12.878], [-6.817, 3.917, -12.825], [-7.224, 6.1, -12.47], [0.423, 7.734, -12.464], [-5.924, 8.906, -12.223], [-4.647, 11.396, -12.094], [-3.162, 3.522, -12.101], [-0.022, 9.894, -12.029], [2.265, 8.678, -11.67], [-5.076, 5.131, -11.672], [-3.742, 7.566, -11.589], [-0.796, 2.427, -11.563], [0.367, 5.388, -11.525], [-2.387, 10.78, -11.424], [-2.458, 5.668, -11.284], [-8.519, 4.723, -11.057], [-7.357, 7.713, -10.68], [-1.754, 8.542, -10.881], [2.219, 6.476, -10.627], [-2.75, 1.529, -10.064], [-4.842, 3.176, -10.119], [0.441, 8.142, -10.142], [-4.103, 10.825, -9.394], [-0.701, 6.114, -9.307], [-5.016, 6.857, -9.499], [-0.49, 2.227, -8.892], [-4.402, 4.667, -7.794], [-4.332, 8.73, -7.698], [0.026, -0.141, -7.708], [0.007, 4.411, -7.501], [0.076, 8.779, -7.909], [-6.537, 4.358, -6.152], [2.179, 4.358, -6.152], [2.179, 8.716, -6.152], [-2.179, 4.358, -6.152], [-2.179, 8.716, -6.152], [-2.179, 10.896, -4.608], [-6.537, 6.537, -4.608], [2.179, 6.537, -4.608], [-2.179, 2.179, -4.608], [-2.179, 6.537, -4.608], [-4.358, 2.179, -3.064], [-4.358, 6.537, -3.064], [-4.358, 10.896, -3.064], [0.0, 2.179, -3.064], [0.0, 6.537, -3.064], [-4.358, 4.358, -1.532], [-4.358, 8.716, -1.532], [0.0, 0.0, -1.532], [0.0, 4.358, -1.532], [0.0, 8.716, -1.532], [-6.537, 4.358, 0.0], [2.179, 4.358, 0.0], [2.179, 8.716, 0.0], [-2.179, 4.358, 0.0], [-2.179, 8.716, 0.0], [-2.179, 10.896, 1.544], [-6.537, 6.537, 1.544], [2.179, 6.537, 1.544], [-2.179, 2.179, 1.544], [-2.179, 6.537, 1.544], [-4.358, 2.179, 3.088], [-4.358, 6.537, 3.088], [-4.358, 10.896, 3.088], [0.0, 2.179, 3.088], [0.0, 6.537, 3.088], [-4.358, 4.358, 4.62], [-4.358, 8.716, 4.62], [0.0, 0.0, 4.62], [0.0, 4.358, 4.62], [0.0, 8.716, 4.62], [-6.537, 4.358, 6.152], [2.179, 4.358, 6.152], [2.179, 8.716, 6.152], [-2.179, 4.358, 6.152], [-2.179, 8.716, 6.152], [-2.19, 10.886, 7.751], [-6.56, 6.54, 7.673], [2.231, 6.534, 7.73], [-2.207, 2.135, 7.693], [-2.198, 6.581, 7.646], [-4.367, 6.565, 9.155], [-0.029, 6.493, 9.176], [-0.015, 2.169, 9.211], [0.017, 10.873, 9.324], [-4.338, 10.904, 9.384], [-3.457, 4.419, 10.494], [-0.887, 4.342, 10.587], [0.167, 8.581, 10.78], [-8.367, 4.466, 10.872], [-4.613, 8.661, 10.86], [1.537, 4.405, 11.985], [2.413, 9.016, 12.314], [-4.9, 4.86, 12.754], [-2.356, 10.669, 12.747], [-3.982, 7.544, 13.028], [-1.047, 7.924, 13.235], [-7.778, 4.39, 13.434], [1.404, 6.677, 13.456], [-1.705, 4.49, 13.776], [-6.573, 6.864, 13.936], [-4.722, 9.963, 14.159], [-3.192, 1.812, 14.167], [3.231, 7.848, 14.629], [1.824, 4.718, 14.752], [-1.084, 9.929, 14.812], [-3.944, 4.002, 14.91], [-2.627, 6.754, 14.819], [0.135, 1.665, 14.96], [-3.13, 11.32, 15.218], [0.777, 8.382, 15.218], [-4.772, 7.903, 15.367], [-0.296, 5.924, 15.378], [-6.278, 5.001, 15.476], [-1.812, 2.923, 15.746], [-2.744, 8.862, 15.936], [0.235, 3.723, 16.036], [-1.624, 0.735, 16.107], [-5.482, 2.978, 16.16], [-4.196, 5.837, 16.139], [1.773, 6.608, 16.066], [-4.654, 11.71, 16.817], [-6.166, 8.694, 16.931], [-0.308, 9.382, 16.93], [-1.814, 6.55, 16.925], [-7.698, 5.799, 17.008], [-3.27, 3.696, 17.155], [-4.109, 9.503, 17.633], [-6.992, 3.708, 17.697], [0.24, 7.248, 17.669], [-5.58, 6.578, 17.716], [-1.135, 4.463, 17.751], [-2.667, 1.578, 17.872], [-3.337, 5.6, 18.399], [1.006, 3.325, 18.34], [-4.859, 2.53, 18.376], [-0.52, 0.372, 18.337], [-1.94, 8.4, 18.295], [2.494, 6.286, 18.238], [-5.408, 4.706, 19.026], [-1.078, 2.586, 19.069], [-2.586, 10.522, 18.991], [1.763, 8.356, 19.016], [-4.033, 7.691, 19.022], [0.436, 5.445, 19.039], [-6.298, 6.95, 19.926], [-1.91, 4.826, 19.948], [-7.762, 4.088, 19.895], [-3.423, 1.899, 20.022], [-4.888, 9.907, 19.904], [-0.514, 7.677, 19.857], [0.334, 1.868, 20.625], [-4.007, 4.083, 20.664], [3.238, 7.678, 20.59], [-1.169, 9.783, 20.575], [1.774, 4.701, 20.666], [-2.594, 6.951, 20.592], [-6.203, 5.082, 21.259], [-1.858, 2.974, 21.311], [-3.306, 10.943, 21.22], [1.025, 8.67, 21.238], [-4.779, 8.035, 21.259], [-0.354, 5.876, 21.258], [-4.147, 5.958, 22.016], [0.212, 3.709, 22.027], [-5.566, 2.932, 21.905], [-1.264, 0.834, 21.939], [-2.741, 8.809, 21.97], [1.757, 6.583, 21.952], [-7.602, 5.833, 22.825], [-3.289, 3.726, 22.883], [-4.672, 11.666, 22.842], [-0.404, 9.348, 22.792], [-6.186, 8.663, 22.925], [-1.806, 6.568, 22.794], [-5.568, 6.552, 23.696], [-1.174, 4.436, 23.586], [-6.951, 3.741, 23.511], [-2.672, 1.538, 23.55], [-4.123, 9.492, 23.624], [0.263, 7.251, 23.5]]}}, {"contact_face": "(101)", "contact_strains_percent": [5.5, -5.1], "area_angstrom2": 76.0, "formula": "Al21Ga16Ni43Sb32Si38", "electron_barrier_eV": 0.44, "hole_barrier_eV": 0.4, "interface_energy_J_per_m2": 1.19, "k_mesh": [4, 4, 1], "largest_force_eV_per_angstrom": 0.067, "relaxation_settled": true, "thickest_mixed_layer_angstrom": 0.4, "contact_atoms": 81, "contact_atoms_over_3.6_angstrom_from_the_semiconductors": 47, "structure_from_the_learned_potential": {"lattice_angstrom": [[-8.716, 0.0, 0.0], [-4.358, -8.716, 0.0], [-1.804, 1.794, 38.62]], "species": ["Si", "Si", "Si", "Si", "Si", "Si", "Si", "Si", "Ni", "Ni", "Ni", "Ni", "Ni", "Si", "Ni", "Ni", "Si", "Ni", "Ni", "Ni", "Si", "Ni", "Ni", "Al", "Al", "Al", "Al", "Sb", "Sb", "Sb", "Sb", "Ga", "Ga", "Ga", "Ga", "Sb", "Sb", "Sb", "Sb", "Al", "Al", "Al", "Al", "Sb", "Sb", "Sb", "Sb", "Ga", "Ga", "Ga", "Ga", "Sb", "Sb", "Sb", "Sb", "Al", "Al", "Al", "Al", "Sb", "Sb", "Sb", "Sb", "Ga", "Ga", "Ga", "Ga", "Sb", "Sb", "Sb", "Sb", "Al", "Al", "Al", "Al", "Sb", "Sb", "Sb", "Sb", "Ga", "Ga", "Ga", "Ga", "Sb", "Sb", "Sb", "Sb", "Al", "Ni", "Al", "Al", "Al", "Al", "Ni", "Ni", "Ni", "Ni", "Ni", "Ni", "Si", "Si", "Si", "Si", "Si", "Si", "Si", "Si", "Si", "Si", "Si", "Ni", "Si", "Ni", "Ni", "Ni", "Ni", "Ni", "Ni", "Ni", "Ni", "Ni", "Ni", "Ni", "Si", "Si", "Si", "Si", "Si", "Si", "Si", "Si", "Si", "Si", "Si", "Si", "Ni", "Ni", "Ni", "Ni", "Ni", "Ni", "Ni", "Ni", "Ni", "Ni", "Ni", "Ni", "Si", "Si", "Si"], "cartesian_positions_angstrom": [[-11.52, -6.7, -14.866], [-5.889, -0.858, -14.642], [-4.35, -3.883, -14.634], [-9.123, -7.462, -13.878], [-10.387, -4.636, -13.913], [-3.32, -1.677, -13.846], [-5.905, -6.339, -13.44], [-0.325, -0.331, -13.376], [-3.753, -5.597, -13.207], [-9.82, -2.496, -13.12], [-11.348, -8.109, -13.129], [-5.443, -2.513, -13.085], [-8.05, -5.575, -13.086], [-7.567, -3.395, -13.036], [-6.961, -8.299, -13.047], [-5.7, -4.714, -11.895], [-3.538, -3.814, -11.781], [-10.127, -4.7, -11.758], [-4.839, -7.463, -11.724], [-7.827, -1.448, -11.727], [-5.7, -0.609, -11.748], [-9.164, -7.314, -11.664], [-3.613, -1.566, -11.628], [-11.38, -6.587, -11.118], [-1.462, -0.918, -11.099], [-6.975, -6.536, -10.971], [-6.256, -2.89, -10.571], [-4.651, -6.621, -9.259], [-8.611, -2.148, -9.282], [-9.071, -6.562, -9.247], [-4.13, -2.096, -9.169], [-8.744, -4.365, -7.749], [-4.334, -4.368, -7.742], [-4.377, 0.036, -7.651], [0.021, -0.024, -7.678], [-2.179, -4.358, -6.152], [-6.537, -4.358, -6.152], [-6.537, 0.0, -6.152], [-2.179, 0.0, -6.152], [-10.896, -6.537, -4.608], [-6.537, -6.537, -4.608], [-6.537, -2.179, -4.608], [-2.179, -2.179, -4.608], [-8.716, -6.537, -3.064], [-4.358, -6.537, -3.064], [-4.358, -2.179, -3.064], [-8.716, -2.179, -3.064], [-8.716, -4.358, -1.532], [-4.358, -4.358, -1.532], [-4.358, 0.0, -1.532], [0.0, 0.0, -1.532], [-2.179, -4.358, 0.0], [-6.537, -4.358, 0.0], [-6.537, 0.0, 0.0], [-2.179, 0.0, 0.0], [-10.896, -6.537, 1.544], [-6.537, -6.537, 1.544], [-6.537, -2.179, 1.544], [-2.179, -2.179, 1.544], [-8.716, -6.537, 3.088], [-4.358, -6.537, 3.088], [-4.358, -2.179, 3.088], [-8.716, -2.179, 3.088], [-8.716, -4.358, 4.62], [-4.358, -4.358, 4.62], [-4.358, 0.0, 4.62], [0.0, 0.0, 4.62], [-2.179, -4.358, 6.152], [-6.537, -4.358, 6.152], [-6.537, 0.0, 6.152], [-2.179, 0.0, 6.152], [-10.87, -6.534, 7.682], [-6.576, -6.54, 7.711], [-6.543, -2.187, 7.675], [-2.204, -2.173, 7.68], [-8.728, -2.19, 9.191], [-4.341, -6.589, 9.193], [-4.378, -2.117, 9.234], [-8.749, -6.57, 9.324], [-4.319, -4.369, 10.63], [-8.555, -0.047, 10.731], [-8.788, -4.326, 10.782], [-4.414, -0.018, 10.92], [-2.037, -0.025, 12.174], [-6.512, -4.146, 12.289], [-2.326, -4.276, 12.468], [-6.57, -0.165, 12.523], [-5.723, -6.53, 13.534], [-6.488, -2.232, 13.977], [-11.201, -6.582, 13.997], [-1.515, -1.853, 14.096], [-8.353, -5.034, 14.118], [-4.116, -2.913, 14.293], [-10.34, -4.009, 15.391], [-7.913, -0.729, 15.432], [-4.534, -6.809, 15.556], [-3.342, -0.969, 15.527], [-6.049, -4.002, 15.576], [-9.135, -6.748, 15.56], [-8.253, -2.962, 15.58], [-1.327, 0.003, 15.799], [-6.857, -6.178, 15.823], [-5.582, -1.664, 16.004], [-3.865, -4.722, 16.171], [-11.154, -7.63, 16.317], [-2.751, -2.62, 16.974], [-8.686, -8.394, 17.08], [-10.109, -5.477, 17.11], [-8.578, -1.272, 17.571], [-7.044, -4.197, 17.62], [-9.266, -3.417, 17.758], [-5.612, -7.154, 17.796], [-7.893, -6.324, 17.868], [-2.102, -0.553, 17.884], [-4.929, -3.325, 17.819], [-3.488, -6.298, 17.898], [-6.402, -0.555, 17.879], [-4.302, -8.44, 19.33], [-5.857, -5.422, 19.294], [-7.33, -2.47, 19.284], [-8.694, -8.337, 19.357], [-10.177, -5.393, 19.347], [-2.901, -2.504, 19.298], [-10.928, -7.555, 19.507], [-3.73, -4.59, 19.455], [-5.146, -1.739, 19.52], [-7.96, -6.262, 20.116], [-9.409, -3.329, 20.04], [-2.101, -0.498, 20.129], [-8.3, -1.265, 21.007], [-5.391, -7.079, 20.878], [-6.908, -4.1, 20.847], [-9.648, -8.689, 21.499], [-11.132, -5.791, 21.441], [-3.834, -2.863, 21.479], [-11.893, -7.913, 21.677], [-4.664, -4.993, 21.553], [-6.071, -2.099, 21.681], [-7.507, -7.899, 21.692], [-9.024, -4.926, 21.672], [-1.691, -2.089, 21.736], [-9.907, -7.0, 23.148], [-2.505, -4.126, 23.057], [-4.052, -1.183, 23.157], [-5.49, -6.984, 23.138], [-6.882, -4.106, 23.084], [-8.411, -1.15, 23.276], [-7.771, -6.207, 23.282], [-9.117, -3.294, 23.39], [-1.921, -0.4, 23.406]]}, "structure_relaxed_in_r2scan": {"lattice_angstrom": [[-8.716, 0.0, 0.0], [-4.358, -8.716, 0.0], [-1.766, 1.798, 38.636]], "species": ["Si", "Si", "Si", "Si", "Si", "Si", "Si", "Si", "Ni", "Ni", "Ni", "Ni", "Ni", "Si", "Ni", "Ni", "Si", "Ni", "Ni", "Ni", "Si", "Ni", "Ni", "Al", "Al", "Al", "Al", "Sb", "Sb", "Sb", "Sb", "Ga", "Ga", "Ga", "Ga", "Sb", "Sb", "Sb", "Sb", "Al", "Al", "Al", "Al", "Sb", "Sb", "Sb", "Sb", "Ga", "Ga", "Ga", "Ga", "Sb", "Sb", "Sb", "Sb", "Al", "Al", "Al", "Al", "Sb", "Sb", "Sb", "Sb", "Ga", "Ga", "Ga", "Ga", "Sb", "Sb", "Sb", "Sb", "Al", "Al", "Al", "Al", "Sb", "Sb", "Sb", "Sb", "Ga", "Ga", "Ga", "Ga", "Sb", "Sb", "Sb", "Sb", "Al", "Ni", "Al", "Al", "Al", "Al", "Ni", "Ni", "Ni", "Ni", "Ni", "Ni", "Si", "Si", "Si", "Si", "Si", "Si", "Si", "Si", "Si", "Si", "Si", "Ni", "Si", "Ni", "Ni", "Ni", "Ni", "Ni", "Ni", "Ni", "Ni", "Ni", "Ni", "Ni", "Si", "Si", "Si", "Si", "Si", "Si", "Si", "Si", "Si", "Si", "Si", "Si", "Ni", "Ni", "Ni", "Ni", "Ni", "Ni", "Ni", "Ni", "Ni", "Ni", "Ni", "Ni", "Si", "Si", "Si"], "cartesian_positions_angstrom": [[-11.525, -6.701, -14.842], [-5.872, -0.861, -14.638], [-4.37, -3.886, -14.626], [-9.105, -7.442, -13.882], [-10.394, -4.628, -13.912], [-3.334, -1.674, -13.856], [-5.941, -6.314, -13.449], [-0.278, -0.327, -13.355], [-3.766, -5.578, -13.204], [-9.809, -2.475, -13.126], [-11.29, -8.118, -13.119], [-5.432, -2.503, -13.101], [-8.108, -5.513, -13.103], [-7.574, -3.356, -13.048], [-6.911, -8.324, -13.089], [-5.794, -4.705, -11.919], [-3.696, -3.841, -11.728], [-10.24, -4.664, -11.758], [-4.86, -7.428, -11.728], [-7.773, -1.454, -11.724], [-5.642, -0.631, -11.682], [-9.179, -7.3, -11.668], [-3.557, -1.607, -11.648], [-11.394, -6.599, -11.107], [-1.44, -0.877, -11.111], [-6.989, -6.533, -10.974], [-6.263, -2.924, -10.519], [-4.658, -6.64, -9.247], [-8.623, -2.131, -9.285], [-9.086, -6.563, -9.246], [-4.108, -2.083, -9.184], [-8.744, -4.359, -7.75], [-4.331, -4.377, -7.755], [-4.373, 0.051, -7.65], [0.028, -0.019, -7.666], [-2.179, -4.358, -6.152], [-6.537, -4.358, -6.152], [-6.537, 0.0, -6.152], [-2.179, 0.0, -6.152], [-10.896, -6.537, -4.608], [-6.537, -6.537, -4.608], [-6.537, -2.179, -4.608], [-2.179, -2.179, -4.608], [-8.716, -6.537, -3.064], [-4.358, -6.537, -3.064], [-4.358, -2.179, -3.064], [-8.716, -2.179, -3.064], [-8.716, -4.358, -1.532], [-4.358, -4.358, -1.532], [-4.358, 0.0, -1.532], [0.0, 0.0, -1.532], [-2.179, -4.358, 0.0], [-6.537, -4.358, 0.0], [-6.537, 0.0, 0.0], [-2.179, 0.0, 0.0], [-10.896, -6.537, 1.544], [-6.537, -6.537, 1.544], [-6.537, -2.179, 1.544], [-2.179, -2.179, 1.544], [-8.716, -6.537, 3.088], [-4.358, -6.537, 3.088], [-4.358, -2.179, 3.088], [-8.716, -2.179, 3.088], [-8.716, -4.358, 4.62], [-4.358, -4.358, 4.62], [-4.358, 0.0, 4.62], [0.0, 0.0, 4.62], [-2.179, -4.358, 6.152], [-6.537, -4.358, 6.152], [-6.537, 0.0, 6.152], [-2.179, 0.0, 6.152], [-10.861, -6.533, 7.688], [-6.575, -6.542, 7.718], [-6.543, -2.19, 7.672], [-2.198, -2.173, 7.685], [-8.72, -2.2, 9.196], [-4.337, -6.604, 9.178], [-4.383, -2.112, 9.224], [-8.743, -6.581, 9.337], [-4.319, -4.374, 10.585], [-8.518, -0.053, 10.723], [-8.779, -4.33, 10.785], [-4.418, -0.042, 10.93], [-2.006, -0.048, 12.143], [-6.493, -4.164, 12.29], [-2.358, -4.286, 12.413], [-6.558, -0.115, 12.543], [-5.695, -6.573, 13.53], [-6.5, -2.222, 13.951], [-11.241, -6.541, 14.012], [-1.548, -1.874, 14.054], [-8.334, -4.97, 14.166], [-4.124, -2.93, 14.304], [-10.368, -3.987, 15.432], [-7.846, -0.747, 15.512], [-4.556, -6.866, 15.579], [-3.327, -1.034, 15.573], [-6.146, -3.917, 15.626], [-9.146, -6.695, 15.572], [-8.304, -2.926, 15.614], [-1.295, -0.073, 15.8], [-6.847, -6.116, 15.823], [-5.57, -1.661, 16.023], [-3.94, -4.744, 16.128], [-11.136, -7.63, 16.318], [-2.784, -2.658, 17.01], [-8.697, -8.386, 17.042], [-10.132, -5.454, 17.117], [-8.595, -1.276, 17.634], [-7.076, -4.197, 17.662], [-9.286, -3.417, 17.818], [-5.626, -7.148, 17.769], [-7.883, -6.327, 17.876], [-2.124, -0.541, 17.891], [-4.956, -3.326, 17.844], [-3.51, -6.288, 17.901], [-6.412, -0.562, 17.902], [-4.34, -8.389, 19.346], [-5.832, -5.421, 19.313], [-7.313, -2.503, 19.305], [-8.703, -8.344, 19.337], [-10.154, -5.407, 19.356], [-2.906, -2.507, 19.312], [-10.938, -7.555, 19.498], [-3.705, -4.594, 19.464], [-5.145, -1.744, 19.537], [-7.937, -6.291, 20.119], [-9.394, -3.339, 20.091], [-2.115, -0.49, 20.136], [-8.299, -1.242, 20.995], [-5.401, -7.057, 20.897], [-6.875, -4.108, 20.864], [-9.644, -8.688, 21.509], [-11.104, -5.789, 21.462], [-3.824, -2.85, 21.501], [-11.875, -7.901, 21.69], [-4.623, -4.993, 21.587], [-6.066, -2.081, 21.707], [-7.508, -7.896, 21.706], [-8.974, -4.958, 21.687], [-1.684, -2.062, 21.742], [-9.864, -6.997, 23.149], [-2.475, -4.109, 23.053], [-4.032, -1.177, 23.18], [-5.448, -6.985, 23.151], [-6.85, -4.115, 23.085], [-8.401, -1.139, 23.275], [-7.717, -6.217, 23.33], [-9.083, -3.289, 23.386], [-1.896, -0.388, 23.418]]}}], "notes_on_the_results": {"notes": ["in 1 of its 4 cells the two crystals have mixed, so the interface isn't abrupt: the barrier there is that of the mixed layer found, and not of the contact's own crystal and face, and the interface energy includes the heat of that reaction, as far as this thin cell and short search let it go", "the search could add or remove atoms at the chemical potentials given, as if from a reservoir, and the interface energy includes what that gained; had the two crystals been their only source, with pure elements left over or the alloy's proportions shifted, the same cells would give 1.76 J/m², or less if those elements reacted in turn", "along (001) this ordered alloy is a stack of pure planes, and the search tried only three of each face's four endings, so which parent compound's layer meets the contact, and a surplus of up to a plane, may come from that limit or from only a slight preference"]}, "run_times": ["structure search with the learned potential PET-MAD, 4 runs (150 to 259 atoms): 823 to 1,594 s each on 16 vCPUs (AMD EPYC, Intel Xeon).", "r²SCAN relaxation in our DFT code, 2 runs (243 to 259 atoms): 286 to 423 s each on 60 vCPUs (Intel Xeon).", "r²SCAN single point in our DFT code (243 atoms): 1,056 s on 60 vCPUs (Intel Xeon).", "r²SCAN single point in our DFT code, 2 runs (197 to 259 atoms): 265 to 352 s each on 60 vCPUs (Intel Xeon).", "r²SCAN relaxation in our DFT code, 2 runs (150 to 197 atoms): 198 to 438 s each on 16 vCPUs (Intel Xeon).", "r²SCAN single point in our DFT code (150 atoms): 387 s on 16 vCPUs (Intel Xeon)."]}